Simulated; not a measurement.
{"formula": "MgHfO3", "space_group": "R-3", "property": "surface energy and band edges", "of": {"face": "(1 0 -1 4)", "termination": "half a plane of O, with 2 O at 0.81 Å and MgHf at 1.15 Å beneath it as cut"}, "method": {"name": "r²SCAN on a slab, with HSE06 for the band edges that are marked so", "program": "dft", "known_error": "In our tests on ten faces, ionisation energies were on average 0.4 eV off in HSE06 and 0.8 in r²SCAN, and up to 1.1 and 1.7 too low (MgO), and seven faces' affinities 0.3 and 0.4 eV off on average, and up to 0.9 and 1.2; the surface energy is untested."}, "notes": ["The band edges are the crystal's own, and leave out the face's states in the gap.", "The cut leaves half of one plane on each side, and a face that ends in a whole plane can have very different values.", "The cut breaks 14.6 Mg–O (2.08 to 2.19 Å) and 4.9 Hf–O (2.18 Å) bonds per nm², for the two new faces together.", "The slab is bare and stoichiometric. A learned potential (PET-OMat) chose its cut and starting positions, from which r²SCAN relaxed it, with its middle held. A reconstruction may have been missed.", "The values leave out spin–orbit coupling.", "The remaining notes are on the crystal's structure and ground state.", "The gap in r²SCAN is typically 20 to 30% too narrow, by our tests."], "caution": "The crystal's structure or ground state is in some doubt; see the notes after the results.", "values": {"surface_energy_J_per_m2": 1.2, "ionisation_energy_eV": 7.62, "electron_affinity_eV": 2.0, "ionisation_energy_hse06_eV": 8.38, "electron_affinity_hse06_eV": 1.62, "gap_at_face_eV": 4.69, "filled_surface_states_above_valence_top_eV": 0.71, "empty_surface_states_below_conduction_bottom_eV": 0.23, "tensile_surface_stress_averaged_over_directions_N_per_m": 1.4, "outer_atoms_move_out_from_slab_middle_A": {"O": -0.06}}, "structure": {"cell": {"a": 5.303, "c": 14.121}, "sites": [["Mg", "6c", 0, 0, 0.145], ["Hf", "6c", 0, 0, 0.3564], ["O", "18f", 0.0057, 0.3028, 0.2513]], "relaxed_in": "r²SCAN", "starting_structure": "a calculated one from the Alexandria database", "slab": {"atoms": 60, "thickness_A": 16.8, "surface_cell": {"a": 5.3, "b": 7.72, "gamma": 90.0}}}, "ground_state": {"method": "r²SCAN", "program": "dft", "energy_above_hull_meV_per_atom": 56, "magnetic_order": "none"}, "notes_on_the_results": {"notes": ["The remaining notes are on the crystal's structure and ground state.", "Another structure of this formula, one from Alexandria in space group R3c, lies 24 meV per atom below the crystal."]}, "run_times": {"this_property": ["The learned potential PET-OMat, first guess at the structure, which DFT may not use (10 atoms): 11 s on 4 vCPUs (AMD EPYC).", "The learned potential PET-OMat, screening and relaxations of candidate slabs, 3 runs (at most 128 atoms): from 49 s (1 face) to 5.2 min (14 faces) on 16 vCPUs (Intel Xeon), summing to 7.2 min.", "r²SCAN relaxation in a fixed cell, 6 runs (cell with vacuum): from 8 s (30 atoms, 16 k-points, 6 steps) to 35 s (60 atoms, 12 k-points, 6 steps) on 16 vCPUs, summing to 2.0 min.", "r²SCAN single point, 7 runs: from 7 s (30 atoms, 9 k-points, cell with vacuum) to 30 s (40 atoms, 6 k-points, cell with vacuum) on 4 vCPUs, summing to 2.0 min.", "r²SCAN single point, 5 runs (cell with vacuum): from 10 s (50 atoms, 16 k-points) to 50 s (40 atoms, 12 k-points) on 16 vCPUs, summing to 2.3 min.", "r²SCAN single point with band energies, 3 runs (cell with vacuum): from 17 s (50 atoms, 16 k-points, bands at 14 k-points) to 48 s (60 atoms, 12 k-points, bands at 29 k-points) on 16 vCPUs (AMD EPYC), summing to 1.7 min.", "r²SCAN single point with band energies (10 atoms, 4×4×4 k-mesh, bands at 1 k-point): 4 s on 4 vCPUs (Intel Xeon).", "HSE06 single point with band energies (10 atoms, 4×4×4 k-mesh, bands at 5 k-points): 15 s on 16 vCPUs (AMD EPYC).", "HSE06 single point, 3 runs (cell with vacuum): from 37 s to 50 s (both of those: 30 atoms, 9 k-points) on 16 vCPUs, summing to 2.2 min.", "Together these used 4.3 vCPU-hours.", "These runs were for 3 cuts of its faces together."]}}